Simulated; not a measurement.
{"formula": "TlSr2YCu2O7", "space_group": "P4/mmm", "property": "Bader charges", "method": {"name": "r²SCAN+U (U = 3 eV on Cu), with Bader's analysis of the density", "program": "our DFT code", "known_error": "In our tests on over 100 crystals, our DFT code's and VASP's mean charges of an element differed by 0.01 e in the median, and by about 0.3 e at most, in perchlorates, where our DFT code's match a calculation with all the electrons."}, "notes": ["Sites are numbered by element in the order of the structure's list, and are given only where an element's atoms differ by 0.05 e or more.", "A Bader charge is not an oxidation state: in a salt it's usually smaller, and in an alloy it also counts how the atoms share the space.", "Our own script averages the atoms' charges, and gives any maximum of the density on a bond between two like atoms of a non-metal or metalloid to those atoms.", "The values leave out spin–orbit coupling.", "The remaining notes are on the crystal's structure and ground state.", "In our tests on ten oxides and oxychlorides of divalent Cu, the gap in r²SCAN with a U missed measured ones by 0.4 eV on average, and was from 1.0 too narrow to 0.4 too wide.", "r²SCAN+U can choose the wrong magnetic order, or give one to a crystal that really has none.", "Where Cu is beyond divalent, the gap and the moments can be false: r²SCAN with a U gave both to LaCuO₃, whose films are paramagnetic metals (Wang et al., arXiv:2504.07369, 2025)."], "values": {"mean_charges_e": {"Tl": 1.37, "Sr": 1.61, "Y": 2.23, "Cu": 1.11, "O": -1.29}, "charges_of_unlike_sites_e": {"O1": -1.31, "O2": -1.24, "O3": -1.31}, "mean_basin_volumes_Å3": {"Tl": 18.7, "Sr": 16.3, "Y": 11.7, "Cu": 9.3, "O": 13.1}}, "structure": {"cell": {"a": 3.798, "c": 11.995}, "sites": [["Tl", "1a", 0, 0, 0], ["Sr", "2h", 0.5, 0.5, 0.2079], ["Y", "1d", 0.5, 0.5, 0.5], ["Cu", "2g", 0, 0, 0.3628], ["O", "1c", 0.5, 0.5, 0], ["O", "2g", 0, 0, 0.1725], ["O", "4i", 0, 0.5, 0.3796]], "relaxed_in": "r²SCAN+U (U = 3 eV on Cu)", "starting_structure": "a calculated one from the Materials Project"}, "ground_state": {"method": "r²SCAN+U", "program": "our DFT code", "energy_above_hull_meV_per_atom": 0, "magnetic_order": "antiferromagnetic"}, "run_times": {"this_property": ["Our DFT code, r²SCAN+U single point with Bader charges (26 atoms, 100 k-points, spin-polarised): 23 s on 16 vCPUs (AMD EPYC)."]}}